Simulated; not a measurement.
{"formula": "PdSe2O5", "space_group": "C2/c", "property": "point defect", "of": {"defect": "interstitial Li"}, "method": {"name": "DD-RSH-CAM supercell at one k-point, with the atoms held where r²SCAN+rVV10 left them after a search in PBEsol, and corrected for its size", "program": "VASP 6.6.1, with our DFT code for the band gap and the permittivities, and pydefect 0.10.1 for the correction", "known_error": "This sort of defect wasn't checked systematically, but donors' levels deeper than 0.1 eV were 0.4 eV from measured ones on average, and anion vacancies' 0.2 eV."}, "notes": ["Charges from +1 to −1 were calculated, in a supercell of 80 atoms whose images lie 10.4 Å apart. There, at one mean-value k-point, away from Γ, VASP relaxed seven defect structures with PBEsol, and then, with r²SCAN+rVV10, the best at each charge that the defect held. A relaxation stops, often at its first step in the second functional, once it is predicted to gain under 4 meV more in the first or 8 meV in the second, and that gain is counted. One that runs out of steps may have up to 50 meV left. The size correction (after Kumagai and Oba) uses a static permittivity of 5.7 to 8.3 by axis.", "VASP then ran DD-RSH-CAM on three of the defect's structures and on the perfect cell, with the atoms held. Those are the states that were stable in r²SCAN or might become so, and the hybrid hasn't tested any other charge. The valence-band top is the perfect cell's highest level, moved by r²SCAN's step from its k-point to the true top, and the gap of 4.8 eV is DD-RSH-CAM's by our DFT code. DD-RSH-CAM's share of exact exchange falls from 100% at short range to 23% at long range, which is the inverse of the crystal's electronic permittivity, and is half way between at 0.4 Å. Where a band edge is made of d levels whose shell isn't full, DD-RSH-CAM's gap can be far too wide: by 1 to 3 eV in the monoxides from MnO to NiO (Liu et al., 2020, J. Phys.: Condens. Matter 32, 015502). In our tests it is 0.7 eV too wide in TiO₂, whose shell is empty, and in LiCoO₂, whose cobalt has no moment, it is 6.5 eV where HSE06 gives 4.2.", "Only its likeliest places were calculated, so a lower one may have been missed. Only the nearest neighbours are listed, so longer bonds may be left out.", "The remaining notes are on the crystal's structure and ground state.", "In our tests on compounds of Rh, Ir, Pd, Pt or Au with oxygen or a halogen, the gap in r²SCAN+rVV10 was typically 30 to 50% narrower than HSE06's, which may itself be too wide."], "caution": "Some of these results are doubtful; see the notes after them.", "structure": {"cell": {"a": 12.172, "b": 5.598, "c": 7.065, "beta": 107.59}, "sites": [["Pd", "4a", 0, 0, 0], ["Se", "8f", 0.1397, 0.4115, 0.3208], ["O", "4e", 0, 0.5509, 0.25], ["O", "8f", 0.1296, 0.2299, 0.1266], ["O", "8f", 0.1292, 0.2314, 0.5076]], "relaxed_in": "r²SCAN+rVV10", "starting_structure": "a measured one from the Crystallography Open Database"}, "values": {"host_band_gap_eV": 4.79, "stable_charges": [1, 0], "further_charges_may_be_stable": true, "transition_levels": [{"charges": "+1/0", "above_valence_band_eV": 3.03, "below_conduction_band_eV": 1.75}]}, "ground_state": {"method": "r²SCAN+rVV10", "program": "our DFT code", "energy_above_hull_meV_per_atom": 0, "magnetic_order": "none"}, "notes_on_the_results": {"notes": ["As the Fermi level rises through the gap, the defect's charge goes from +1 to 0. (+1/0) lies 3.03 eV above the valence-band top and 1.75 eV below the conduction-band bottom. No negative state was found to be stable in the gap (but no starting structure put a second electron into the first one's distortion).", "Counting from the valence-band top, the study from r²SCAN+rVV10's energies, in HSE06's gap of 2.9 eV, has (+1/0) at 1.94 eV. That puts (+1/0) 0.92 eV below HSE06's conduction-band bottom. That study's energy at a charge of 0 isn't plain r²SCAN's, whose self-interaction tends to spread a carrier. The trapped electron's energy is taken from its orbital, as calculated in the same structure without that carrier.", "At a charge of +1, it has 5 O at 2.12 to 2.45 Å. At a charge of 0, with one unpaired electron and 83% of the atoms' spin on one Pd, it has 4 O at 2.06 to 2.44 Å.", "At a charge of 0, DD-RSH-CAM leaves a force of 0.8 eV/Å, net of any in the perfect cell, on an atom, so that state might gain up to some tenths of an eV by relaxing. With self-interaction taken out, the study in r²SCAN traps an electron 0.92 eV from the conduction-band bottom, at a charge of 0. Methods can differ by half an eV or more on such a carrier, even on one structure."]}, "run_times": {"this_property": ["Our DFT code, r²SCAN DFPT permittivity and Born charges with their ground state (16 atoms, 120 k-points, further k-points of its own for the field's response): 45 s on 16 vCPUs (AMD EPYC).", "Our DFT code, RPA@r²SCAN dielectric matrix at one q-point with its ground state (16 atoms, 4 k-points, 957 empty bands, 150 eV screening cutoff): 22 s on 16 vCPUs (AMD EPYC).", "Our DFT code, DD-RSH-CAM single point (16 atoms, 75 k-points): 2.4 min on 16 vCPUs (AMD EPYC).", "Our DFT code, DD-RSH-CAM's screened stand-in single point with band energies (16 atoms, 75 k-points, bands at 2 k-points): 2.7 min on 16 vCPUs (AMD EPYC).", "Our DFT code, r²SCAN single point, 2 runs (16 atoms): 14 s (48 k-points) and 14 s (200 k-points) on 4 vCPUs.", "Our DFT code, r²SCAN single point with band energies (16 atoms, 48 k-points, bands at 88 k-points): 10 s on 16 vCPUs (AMD EPYC).", "Our DFT code, r²SCAN single point with band energies, 2 runs (16 atoms): 13 s (48 k-points, bands at 26 k-points) and 14 s (108 k-points, bands at 4 k-points) on 4 vCPUs.", "Our DFT code, HSE06 single point with band energies (16 atoms, 75 k-points, bands at 2 k-points): 1.8 min on 16 vCPUs (AMD EPYC).", "Our DFT code, r²SCAN DFPT Γ-point phonons, permittivity and Born charges with their ground state (16 atoms, 120 k-points, further k-points of its own for the field's response): 1.9 min on 16 vCPUs (AMD EPYC).", "pydefect, finite-size charge corrections, 16 runs: 2 to 4 s each on 4 vCPUs (AMD EPYC), summing to 47 s.", "Its runs, timed or not, include those on the perfect crystal, and the semilocal search for the defect's structures."]}}